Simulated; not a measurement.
{"formula": "Pt3Zn8", "space_group": "C2/m", "property": "orbital make-up of the electronic states", "method": {"name": "r²SCAN, with Löwdin's projections of the states", "program": "our DFT code", "known_error": "In our tests on 61 crystals, our DFT code and VASP agreed within 0.05 eV on a centre and 1 point on a share nine times in ten, but another choice of orbitals often changes a share by 10 to 60% of itself, and typically moves a centre by 0.1 eV, or by 0.3 for an early metal's d and 0.7 for a metal's p."}, "notes": ["Our DFT code projects the states on free atoms' orbitals, made orthogonal by Löwdin's method, and our own script averages over energy, so counts and shares are approximate.", "A shell's centre is the mean energy of the middle 80% of its filled states, over all its element's atoms, and its marks are the means around their 10% and 90% points. Its count includes its share of the bonds, so a formally empty shell has one too.", "In our tests against measurement (in arXiv:1505.05245 and arXiv:2007.11150), r²SCAN put the d states of Zn and Cd 1.6 to 3.2 eV too high.", "Energies are from the Fermi level, and states are counted down to −12 eV, or −17 for Zn 3d. A shell may have gaps between its marks, so its centre is a mean and needn't be a level. Weight in a distant band can pull a mark far out, and the centre too.", "Densities of states are of both spins, and are converged to about 5%, except beside narrow peaks and in dips. Those at the Fermi level are averaged over about 0.1 eV, so beside a steep edge they take in its tail.", "These states are calculated without spin–orbit coupling, which would split Pt 5d."], "caution": "Some of these results are doubtful; see the notes after them.", "values": {"filled_shells": {"Pt 5d": {"electrons_per_atom": 9.4, "centre_eV": -3.64, "lower_mark_eV": -6.3, "upper_mark_eV": -2.1}, "Zn 3d": {"electrons_per_atom": 10.0, "centre_eV": -7.71, "lower_mark_eV": -8.4, "upper_mark_eV": -7.0}}, "states_at_the_fermi_level_per_eV_per_atom": 0.22, "mean_states_per_eV_per_atom_in_ranges_from_the_fermi_level": {"−1.5 to 0 eV": 0.29, "−0.3 to 0 eV": 0.24, "0 to 0.3 eV": 0.21, "0 to 1.5 eV": 0.2}, "shares_at_the_fermi_level_percent": {"Pt 5d": 17, "Zn 3d": 2, "the rest": 81}, "states_at_the_fermi_level_per_eV_per_atom_of_its_element": {"Pt 5d": 0.14, "Zn 3d": 0.006}}, "structure": {"cell": {"a": 8.779, "b": 3.748, "c": 9.576, "beta": 102.42}, "sites": [["Pt", "2a", 0, 0, 0], ["Pt", "4i", 0.1045, 0, 0.6448], ["Zn", "4i", 0.1762, 0, 0.2736], ["Zn", "4i", 0.2738, 0, 0.9101], ["Zn", "4i", 0.3708, 0, 0.545], ["Zn", "4i", 0.4535, 0, 0.1801]], "relaxed_in": "r²SCAN", "starting_structure": "a calculated one from the Alexandria database"}, "ground_state": {"method": "r²SCAN", "program": "our DFT code", "energy_above_hull_meV_per_atom": 3, "magnetic_order": "none"}, "notes_on_the_results": {"notes": ["Within 1.5 eV of the Fermi level the density of states, per eV and atom and averaged over about 0.1 eV, is highest (0.40) at the lower end of that range. Within 1.5 eV of the Fermi level it is lowest (0.17) at the upper end of that range.", "The rest of the states lies in shells that aren't named, such as most elements' outer s, or in no orbital, as between the atoms. At the Fermi level it is so large that the named shells are a poor description. Most metals' empty p shells aren't projected on, so their neighbours' counts and shares take in part of that weight."]}, "run_times": {"this_property": ["Our DFT code, r²SCAN single point with density of states (11 atoms, 400 k-points, 2,527-point k-mesh for the density of states): 33 s on 16 vCPUs (AMD EPYC)."]}}